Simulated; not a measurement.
{"material": "P2₁3 PtAl(111) on Fm-3m NiSi₂(111)", "family": "joints between two conductors", "design": {"substrate": "NiSi2", "film": "PtAl", "fit": 1}, "method": "One abrupt interface between two stoichiometric slabs in vacuum, at 0 K, with the film strained to the substrate. Indices are on the axes of each space group's standard setting. Each crystal was relaxed beforehand in r²SCAN+rVV10 in VASP. The learned potential PET-MAD ranked its faces and endings, and with D3 chose the arrangement, and but for magnetic metals and some other magnets set the film's thinning and inner displacements and each slab's far face, which DFT holds as they are. r²SCAN+rVV10 in our DFT code (PAW, 480 eV, dipole correction) relaxed up to 6 Å on each side of the interface, and the same atoms of each slab alone, for up to three pairs of endings. The values are those of the pair with the highest work of separation less the cost of its two cuts, which is the potential's less what the bare slabs gain in DFT.", "check_against_measurements": {"summary": "The works were compared with published values for 30 pairs. The 6 pairs of solid elements, whose values rest on estimated surface energies, were 0.27 J/m² off (root mean square), but the 24 of a metal on a carbide, nitride or boride, mostly measured as liquid drops and then raised by 28% (the median by which the solid metals' calculated surface energies exceed their liquids' measured surface tensions), were 1.3 J/m² too high on average, and their differences hardly beat predicting none (1.15 against 1.26 J/m²). The work functions of 41 faces, nearly all of elements, were 0.31 eV off, and 0.11 eV too low on average. Works between other compounds, and the distance, are unchecked. About a fifth of the library was added after this comparison: most of its magnets, ordered alloys and semimetals, every crystal of over 24 atoms, and those with Pr, Nd or a noble gas.", "properties": {"work of separation": {"bar": "missed, with an error in a change of 1.18 J/m², against a bar of 0.45 and 1.44 for predicting no change", "least_change_taken_as_resolved": "1.45 J/m²"}, "contact potential": {"bar": "missed, with an error in a change of 0.41 eV, against a bar of 0.30 and 0.82 for predicting no change", "least_change_taken_as_resolved": "0.45 eV"}}}, "warnings": ["Nothing tests how far the two crystals would react in time, or whether this interface could be grown. Other faces, endings or oxygen contents can give very different values."], "substrate": {"formula": "NiSi2", "space_group": "Fm-3m", "lattice_lengths_A": [5.375, 5.375, 5.375], "face": "(111)", "cells_in_the_ending": 1, "outer_planes_before_relaxing": "Si, Ni at 0.8 Å, Si at 1.6 Å", "on_the_relaxed_bare_face": "each element's outermost atom lies at a depth of 0.0 Å for Si and 0.7 Å for Ni", "bare_work_function_eV": 4.65}, "film": {"formula": "PtAl", "space_group": "P2_13", "lattice_lengths_A": [4.869, 4.869, 4.869], "face": "(111)", "cells_in_the_ending": 1, "outer_planes_before_relaxing": "PtAl, Pt₃ at 1.1 Å, Al₃ at 1.9 Å, PtAl at 2.9 Å", "on_the_relaxed_bare_face": "each element's outermost atom lies at a depth of 0.0 Å for Pt and 0.1 Å for Al", "note": "The lattice lengths are the unstrained crystal's, and the bare levels the strained film's.", "bare_work_function_eV": 4.59}, "fit": "1 cell of PtAl(111) on 3 of NiSi₂(111), with [1-10] along [1-21], in 37.5 Å² and 76 atoms; the film is strained by −4.4% and −4.4% in the plane and +4.8% along its normal", "values": {"work_of_separation_J_per_m2": 3.5, "shortest_distance_across_A": 2.42, "contact_potential_eV": -0.05}, "standard_errors": {}, "definitions": {"work_of_separation_J_per_m2": "The energy to part the interface into two relaxed slabs, with the film still strained.", "shortest_distance_across_A": "The shortest distance between an atom of the substrate and one of the film.", "contact_potential_eV": "The film's work function less the substrate's, on the bare faces that join."}, "search": ["the learned potential PET-MAD, with D3's dispersion, relaxed 48 placings of 3 pairs of endings, and has a work of separation of 3.87 J/m² for this one", "NiSi₂ ends, before relaxing and in one cell of its face, in Si, Ni at 0.8 Å, Si at 1.6 Å", "PtAl ends, before relaxing and in one cell of its face, in PtAl, Pt₃ at 1.1 Å, Al₃ at 1.9 Å, PtAl at 2.9 Å", "PtAl is chiral, and the search may have laid it in either hand"], "other_endings": ["in the same DFT with PtAl ending in Al, Pt₃ at 0.9 Å, Al₃ at 1.8 Å, PtAl at 2.7 Å, which ranks 0.39 J/m² behind: contact potential +0.11 eV and work of separation 3.13 J/m², with a bare work function of 4.75 eV for PtAl and Pt–Si nearest across (its joined cell's furthest atom, of Ni, moved 0.11 Å)", "in the same DFT with PtAl ending in Pt₃, Al₃ at 0.9 Å, PtAl at 1.8 Å, Pt₃ at 2.8 Å, which ranks 0.56 J/m² behind: contact potential +0.59 eV and work of separation 3.19 J/m², with a bare work function of 5.24 eV for PtAl and Pt–Si nearest across (its joined cell's furthest atom, of Si, moved 0.34 Å)"], "bonding": "shortest distance across 2.42 Å (Pt–Si, the film's atom first); contacts within 1.17 times their covalent radii and 0.7 Å of both atoms' shortest: Pt–Si 16.0 per nm² at 2.42–2.58 Å, Al–Ni 2.7 per nm² at 2.43 Å, Pt–Ni 2.7 per nm² at 2.50 Å", "structure": {"cell_A": [[0.0, 6.582, 0.0], [-5.701, -3.291, 0.0], [0.0, 0.0, 40.32]], "symbols": "Si Ni Si Si Ni Si Si Ni Si Si Ni Si Si Ni Si Si Ni Si Si Ni Si Si Ni Si Si Ni Si Si Ni Si Si Ni Si Si Ni Si Al Al Al Pt Pt Pt Al Pt Al Al Al Pt Pt Pt Al Pt Al Al Al Pt Pt Pt Al Pt Al Al Al Pt Pt Pt Al Pt Al Al Al Pt Pt Pt Al Pt", "substrate_atoms": 36, "positions_from_the_learned_potential_A": [[-3.8, 2.2, 7.24], [-3.8, 0.0, 8.0], [-1.9, 1.1, 8.72], [-3.8, 0.0, 10.29], [-1.9, 1.1, 11.08], [-3.8, 2.2, 11.83], [-1.91, 1.09, 13.39], [-3.8, 2.21, 14.14], [-3.8, -0.0, 14.86], [-3.8, 2.22, 16.52], [-3.8, -0.0, 17.02], [-1.92, 1.04, 18.12], [-0.0, 2.2, 7.24], [-0.0, 0.0, 8.0], [-3.8, -2.19, 8.72], [-0.0, 0.0, 10.29], [-3.8, -2.19, 11.08], [-0.0, 2.2, 11.83], [-3.8, -2.19, 13.39], [-0.01, 2.18, 14.14], [-0.0, -0.0, 14.94], [-0.02, 2.18, 16.51], [-5.7, 3.29, 17.21], [-3.84, -2.15, 18.12], [-1.9, -1.09, 7.24], [-1.9, 3.3, 8.0], [-0.0, 4.39, 8.72], [-1.9, 3.29, 10.29], [-0.0, 4.39, 11.08], [-1.9, -1.1, 11.83], [-5.7, 1.09, 13.39], [-1.89, 5.48, 14.14], [-1.9, 3.29, 14.95], [-1.87, 5.47, 16.52], [-1.9, 3.29, 17.24], [-5.64, 1.1, 18.12], [-1.6, 5.01, 33.07], [-3.53, 2.68, 33.08], [-0.55, 2.17, 33.08], [-3.97, -1.64, 32.32], [-2.29, 0.66, 32.32], [-5.13, 0.96, 32.31], [-5.7, 3.29, 31.42], [-1.9, 3.29, 31.01], [-3.58, 1.61, 30.24], [-5.31, -0.63, 30.24], [-2.5, -1.01, 30.24], [-0.21, 4.96, 29.29], [-4.19, 3.91, 29.29], [-1.29, 0.98, 29.29], [-1.9, 3.28, 28.4], [-3.8, -0.01, 28.19], [-5.46, -1.66, 27.29], [-1.53, -0.62, 27.29], [-4.4, 2.26, 27.29], [-2.12, 1.65, 26.36], [-0.37, 3.91, 26.36], [-3.2, 4.29, 26.36], [-3.8, -0.01, 25.45], [-5.7, 3.28, 25.26], [-1.66, 4.92, 24.35], [-3.43, 2.67, 24.35], [-0.6, 2.27, 24.35], [-4.02, -1.64, 23.43], [-2.27, 0.61, 23.43], [-5.09, 1.0, 23.43], [-5.7, 3.28, 22.54], [-1.89, 3.29, 22.34], [-3.57, 1.64, 21.41], [-5.34, -0.63, 21.41], [-2.48, -1.03, 21.41], [-0.2, 4.95, 20.45], [-4.19, 3.93, 20.46], [-1.3, 0.98, 20.45], [-1.9, 3.29, 19.65], [-3.8, -0.0, 19.5]], "relaxed_positions_A": [[-3.8, 2.2, 7.24], [-3.8, 0.0, 8.0], [-1.9, 1.1, 8.72], [-3.8, 0.0, 10.29], [-1.9, 1.1, 11.08], [-3.8, 2.2, 11.83], [-1.9, 1.09, 13.4], [-3.8, 2.21, 14.14], [-3.8, 0.0, 14.88], [-3.8, 2.22, 16.53], [-3.8, 0.0, 17.05], [-1.91, 1.05, 18.14], [-0.0, 2.2, 7.24], [-0.0, 0.0, 8.0], [-3.8, -2.19, 8.72], [-0.0, 0.0, 10.29], [-3.8, -2.19, 11.08], [-0.0, 2.2, 11.83], [-3.8, -2.19, 13.4], [-0.01, 2.19, 14.14], [-0.0, 0.0, 14.95], [-0.02, 2.18, 16.53], [-5.7, 3.29, 17.21], [-3.84, -2.16, 18.14], [-1.9, -1.09, 7.24], [-1.9, 3.3, 8.0], [-0.0, 4.39, 8.72], [-1.9, 3.29, 10.29], [-0.0, 4.39, 11.08], [-1.9, -1.1, 11.83], [-5.69, 1.1, 13.4], [-1.89, 5.48, 14.14], [-1.9, 3.29, 14.98], [-1.88, 5.47, 16.53], [-1.9, 3.29, 17.26], [-5.65, 1.12, 18.14], [-1.6, 5.01, 33.18], [-3.54, 2.68, 33.19], [-0.56, 2.17, 33.18], [-3.97, -1.64, 32.42], [-2.3, 0.66, 32.42], [-5.13, 0.96, 32.42], [-5.7, 3.29, 31.53], [-1.9, 3.29, 31.12], [-3.58, 1.61, 30.35], [-5.31, -0.63, 30.34], [-2.51, -1.01, 30.34], [-0.21, 4.96, 29.4], [-4.19, 3.91, 29.4], [-1.29, 0.98, 29.4], [-1.9, 3.28, 28.5], [-3.8, -0.01, 28.3], [-5.46, -1.66, 27.4], [-1.54, -0.62, 27.4], [-4.4, 2.26, 27.4], [-2.12, 1.65, 26.46], [-0.37, 3.91, 26.46], [-3.2, 4.29, 26.46], [-3.8, -0.01, 25.56], [-5.7, 3.29, 25.37], [-1.66, 4.92, 24.45], [-3.43, 2.68, 24.45], [-0.6, 2.26, 24.45], [-4.03, -1.63, 23.51], [-2.27, 0.61, 23.51], [-5.09, 1.01, 23.51], [-5.7, 3.28, 22.59], [-1.9, 3.29, 22.42], [-3.57, 1.63, 21.49], [-5.34, -0.62, 21.49], [-2.5, -1.02, 21.49], [-0.21, 4.95, 20.49], [-4.19, 3.92, 20.48], [-1.31, 0.99, 20.49], [-1.9, 3.29, 19.68], [-3.8, -0.0, 19.55]], "largest_force_eV_per_A": 0.02}, "run_times": ["structure search with the learned potential PET-MAD and D3 (76 atoms): 166 s on 16 vCPUs (AMD EPYC).", "r²SCAN+rVV10 relaxation of a slab in our DFT code, 7 runs (36 to 76 atoms): 76 to 445 s each on 16 vCPUs (Intel Xeon).", "r²SCAN+rVV10 single point of a slab in our DFT code, 7 runs (36 to 76 atoms): 39 to 213 s each on 16 vCPUs (Intel Xeon)."]}